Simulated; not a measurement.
{"formula": "LaYMg2Ni8", "space_group": "R3m", "property": "electric field gradients and quadrupole couplings", "method": {"name": "r²SCAN", "program": "our DFT code", "known_error": "In our tests on 74 crystals, none a known magnet or with a U, 83 quadrupole couplings lay typically 10% from the measured ones, but small ones can be far off, and in four salts with nearly degenerate d orbitals Fe's Mössbauer splittings were mostly 1.6 to 3 times too large."}, "notes": ["The gradients are for atoms at rest. Vzz is the tensor's principal value of largest size. A coupling is the size of eQVzz/h, for the isotope's tabulated quadrupole moment Q (Stone, IAEA, INDC(NDS)-0833, 2021). A site's number counts its element's sites in the structure's order.", "The gradient at Ni1, Ni2, Ni3 and Ni4 is less sure than the known error says. In our repeats of gradients over 0.3 × 10²¹ V/m² that passed our other checks, our DFT code's and VASP's sizes differed by over a quarter at 17 of 48 sites of Ni and 12 of 44 of Ir, against 4% of all others.", "The gradients are those of the magnetic state, whose order, uneven filling of the orbitals or slight distortion can give a site a gradient or an asymmetry that the structure's symmetry forbids. Where it makes a site's atoms differ, the largest is given. An NQR line leaves out the hyperfine field of that order, which would split it."], "caution": "Some of these results are doubtful; see the notes after them.", "values": {"sites": {"La": {"Vzz_1e21_V_per_m2": -0.01}, "Y": {"Vzz_1e21_V_per_m2": -0.05, "asymmetry": 0.0}, "Mg1": {"Vzz_1e21_V_per_m2": 0.11, "asymmetry": 0.0, "isotope": "25Mg", "quadrupole_coupling_size_MHz": 0.538, "highest_NQR_line_MHz": 0.161}, "Mg2": {"Vzz_1e21_V_per_m2": 0.01}, "Ni1": {"Vzz_1e21_V_per_m2": -3.16, "asymmetry": 0.0, "isotope": "61Ni", "quadrupole_coupling_size_MHz": 12.4, "highest_NQR_line_MHz": 6.19}, "Ni2": {"Vzz_1e21_V_per_m2": -1.05, "asymmetry": 0.0, "isotope": "61Ni", "quadrupole_coupling_size_MHz": 4.09, "highest_NQR_line_MHz": 2.05}, "Ni3": {"Vzz_1e21_V_per_m2": -2.18, "asymmetry": 0.08, "isotope": "61Ni", "quadrupole_coupling_size_MHz": 8.52, "highest_NQR_line_MHz": 4.27}, "Ni4": {"Vzz_1e21_V_per_m2": -1.82, "asymmetry": 0.06, "isotope": "61Ni", "quadrupole_coupling_size_MHz": 7.14, "highest_NQR_line_MHz": 3.57}}}, "structure": {"cell": {"a": 4.954, "c": 24.318}, "sites": [["La", "3a", 0, 0, 0], ["Y", "3a", 0, 0, 0.4992], ["Mg", "3a", 0, 0, 0.1266], ["Mg", "3a", 0, 0, 0.622], ["Ni", "3a", 0, 0, 0.311], ["Ni", "3a", 0, 0, 0.8116], ["Ni", "9b", 0.168, 0.832, 0.3973], ["Ni", "9b", 0.1698, 0.8302, 0.8943]], "relaxed_in": "r²SCAN", "starting_structure": "a guess, made by putting other elements into another crystal's structure, and relaxing or resizing it with learned potentials"}, "ground_state": {"method": "r²SCAN", "program": "our DFT code", "energy_above_hull_meV_per_atom": 0, "magnetic_order": "ferromagnetic", "kind_of_order_is_decided_in_this_method": false}, "notes_on_the_results": {"notes": ["At Y, Mg1, Mg2, Ni1, Ni2, Ni3 and Ni4, a coarser mesh of k-points may change the gradient by up to a quarter, or by 0.04 × 10²¹ V/m² where it is small.", "At La the asymmetry comes out as 0.00, with Vzz along c (towards a neighbouring Mg), and 139La's coupling and highest NQR line as 0.047 and 0.01 MHz. Only Vzz is given as a value, and it shows only that the gradient is near zero, since in a metal so small a one may be mostly the k-mesh's noise.", "At Mg2 the asymmetry comes out as 0.00, and 25Mg's coupling and highest NQR line as 0.051 and 0.015 MHz. Only Vzz is given as a value, and it shows only that the gradient is near zero, since in a metal so small a one may be mostly the k-mesh's noise.", "The remaining notes are on the crystal's structure and ground state.", "The magnetic order is undecided, since the lowest states are too close to rank with confidence. DFT often gives a metal weak moments that the real one lacks, so this one's may not be real."]}, "run_times": {"this_property": ["Our DFT code, r²SCAN single point with electric field gradients, 2 runs (12 atoms, spin-polarised): 50 s (500 k-points) and 1.9 min (1,323 k-points) on 16 vCPUs (AMD EPYC)."]}}